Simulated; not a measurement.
{"formula": "SnB2S4", "space_group": "P2_1/c", "property": "band gap under pressure", "method": {"name": "r²SCAN, from cells of slightly less and more volume with the shape and atoms relaxed, at 0 K", "program": "dft", "known_error": "In our tests of r²SCAN on nine mostly stiff crystals without moments, the gap's dE/d ln V was on average 1.0 eV from the measured one and its dE/dP 7 meV per GPa, though a soft crystal's error per GPa can be many times that."}, "notes": ["The slopes leave out spin–orbit coupling, which can change them.", "The remaining notes are on the crystal's structure and ground state.", "The gap in r²SCAN is typically 20 to 30% too narrow, by our tests."], "structure": {"cell": {"a": 6.526, "b": 14.295, "c": 6.06, "beta": 111.56}, "sites": [["Sn", "4e", 0.2196, 0.1113, 0.2548], ["B", "4e", 0.2713, 0.7281, 0.8214], ["B", "4e", 0.4686, 0.5803, 0.5816], ["S", "4e", 0.0874, 0.7374, 0.0051], ["S", "4e", 0.2668, 0.0062, 0.8578], ["S", "4e", 0.3771, 0.6003, 0.8445], ["S", "4e", 0.4679, 0.1952, 0.0406]], "relaxed_in": "r²SCAN", "starting_structure": "a guess, made by putting other elements into another crystal's structure, and relaxing or resizing it with learned potentials"}, "values": {"gap_slope_with_pressure_meV_per_GPa": -142, "gap_slope_with_log_volume_eV": 4.85, "least_direct_gap_slope_with_log_volume_eV": 4.31, "hydrostatic_bulk_modulus_GPa": 34.1}, "ground_state": {"method": "r²SCAN", "program": "dft", "energy_above_hull_meV_per_atom": 19, "band_gap_eV": 1.98, "band_gap_with_spin_orbit_eV": 1.95, "magnetic_order": "none"}, "notes_on_the_results": {"notes": ["With 2% less and more volume (steps of 0.02 in ln V), and the shape and atoms relaxed, the pressure changes by +0.73 and −0.63 GPa, which is a bulk modulus of 34.1 GPa. Each 1% of volume changes a by 0.44%, b by 0.19% and c by 0.16%, and the angles too.", "The r²SCAN gap changes by −101 meV when squeezed and by +93 meV when stretched, so dE/d ln V is 4.85 eV and dE/dP is −142.4 meV per GPa.", "The least direct gap changes by −87 meV when squeezed and by +85 meV when stretched, so its dE/d ln V is 4.31 eV and its dE/dP is −126.5 meV per GPa."]}, "run_times": {"this_property": ["r²SCAN relaxation in a fixed cell, 9 runs (28 atoms, 80 k-points): from 14 s (3 steps) to 3.1 min (8 steps) on 16 vCPUs, summing to 6.5 min.", "r²SCAN single point with band energies, 3 runs (28 atoms, 20 k-points): from 7 s (bands at 30 k-points) to 15 s (bands at 29 k-points) on 16 vCPUs, summing to 32 s.", "Together these used 1.9 vCPU-hours."]}}